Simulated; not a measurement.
{"formula": "HfTiPd2", "space_group": "P4/mmm", "property": "Bader charges", "method": {"name": "r²SCAN, with Bader's analysis of the density", "program": "our DFT code", "known_error": "In our tests on over 100 crystals, our DFT code's and VASP's mean charges of an element differed by 0.01 e in the median, and by about 0.3 e at most, in perchlorates, where our DFT code's match a calculation with all the electrons."}, "notes": ["A Bader charge is not an oxidation state: in a salt it's usually smaller, and in an alloy it also counts how the atoms share the space.", "Our own script averages the atoms' charges, and gives any maximum of the density on a bond between two like atoms of a non-metal or metalloid to those atoms.", "Electrons between the atoms, as in an electride, count as an atom's unless the density has a maximum there.", "The values leave out spin–orbit coupling.", "The remaining notes are on the crystal's structure and ground state.", "r²SCAN can give a metal moments that are too large, or that the real one lacks, and can choose the wrong order."], "caution": "The crystal's structure or ground state is in some doubt; see the notes after the results.", "structure": {"cell": {"a": 4.145, "c": 3.883}, "sites": [["Hf", "1a", 0, 0, 0], ["Ti", "1c", 0.5, 0.5, 0], ["Pd", "2e", 0, 0.5, 0.5]], "relaxed_in": "r²SCAN", "starting_structure": "a calculated one from the Alexandria database"}, "values": {"mean_charges_e": {"Hf": 1.45, "Ti": 1.16, "Pd": -1.3}, "mean_basin_volumes_Å3": {"Hf": 14.2, "Ti": 11.4, "Pd": 20.6}}, "ground_state": {"method": "r²SCAN", "program": "our DFT code", "energy_above_hull_meV_per_atom": 85, "magnetic_order": "antiferromagnetic"}, "notes_on_the_results": {"notes": ["The remaining notes are on the crystal's structure and ground state.", "In its magnetic order, a distortion strains the crystal by up to 0.3%, which is averaged out in the structure that is given."]}, "run_times": {"this_property": ["Our DFT code, r²SCAN single point with Bader charges (8 atoms, 700 k-points, spin-polarised): 72 s on 16 vCPUs (Intel Xeon)."]}}